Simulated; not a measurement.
{"material": "Si/Ge on Si(001)", "family": "junctions of silicon, germanium and tin", "design": {"substrate": "Si", "face": "001", "first": "Si", "second": "Ge"}, "junction": "Si/Ge on Si(001)", "substrate": "Si", "face": "001", "method": "VASP. Each layer is strained to the substrate's lattice and relaxed in r²SCAN+rVV10. Its band edges are HSE06's, plus the shift that spin–orbit coupling gives the valence edge in r²SCAN. A superlattice of the two, relaxed in r²SCAN, lines them up. An alloy's conduction edge is the centre of its lowest unfolded valley.", "check_against_measurements": {"summary": "Against 19 measured junctions on (001), the barrier for holes missed by 0.10 eV on average, which passed narrowly. Most were measured by only one laboratory each, 17 have pure silicon as one side, and only three differ in tin, by up to 10%. The four barriers for electrons all join silicon to alloys with at most 35% germanium, so those in germanium-rich or tin alloys are unchecked, as are junctions of germanium with its tin alloys, the (110) face and the gaps.", "properties": {"barrier for holes": {"bar": "met", "least_change_taken_as_resolved": "0.2 eV"}, "barrier for electrons": {"bar": "missed, with only four measured junctions against the six needed, though those were 0.05 eV off on average", "least_change_taken_as_resolved": "0.2 eV"}}}, "limits": "The atoms are at rest and the interfaces abrupt. Each layer is taken as coherent and uniform, whether or not it could be grown so. This method's gaps are mostly too small, by up to about 0.3 eV in cubic III–V compounds, 0.5 in cubic II–VI ones and 0.9 in ZnO, so it can close a narrow gap that is really open.", "definition": "A barrier is the step in energy that a carrier meets in passing from the first layer into the second, as the mean of the superlattice's two interfaces. For electrons it is the second layer's conduction edge less the first's, and for holes the first layer's valence edge less the second's.", "barriers_eV": {"HSE06": {"electrons": 0.392, "holes": -0.977}, "HSE06 with spin–orbit coupling": {"electrons": 0.392, "holes": -1.06}}, "alignment_as_calculated": "of type II, with electrons in the first layer and holes in the second, whose edges lie 0.06 eV apart (within the method's error of touching)", "first_layer": {"material": "Si", "cell": "four atoms", "unstrained_a_by_Vegards_law_A": 5.432, "mean_strain_in_plane_percent": 0.0, "strain_along_growth_axis_percent": 0.0, "mean_tensile_stress_in_plane_GPa": 0.0, "mean_bond_lengths_A": {"Si–Si": 2.352}, "band_gap_eV": {"HSE06": 1.138, "HSE06 with spin–orbit coupling": 1.123}, "HSE06_valleys_above_conduction_edge_eV": {"Δ": [-0.0, -0.0, 0.0], "X": [0.15, 0.15, 0.15], "L": [1.1, 1.1, 1.1, 1.1], "Γ": [2.18]}, "r2SCAN_splitting_of_top_two_valence_bands_eV": 0.0, "structure_before_relaxing": {"cell_A": [[3.841, 0.0, 0.0], [0.0, 3.841, 0.0], [0.0, 0.0, 5.432]], "symbols": ["Si", "Si", "Si", "Si"], "positions_A": [[0.0, 0.0, 0.679], [1.92, 0.0, 2.037], [1.92, 1.92, 3.395], [0.0, 1.92, 4.753]]}, "structure_after_relaxing": {"cell_A": [[3.841, 0.0, 0.0], [0.0, 3.841, 0.0], [0.0, 0.0, 5.432]], "symbols": ["Si", "Si", "Si", "Si"], "positions_A": [[0.0, 0.0, 0.679], [1.92, 0.0, 2.037], [1.92, 1.92, 3.395], [0.0, 1.92, 4.753]]}}, "second_layer": {"material": "Ge", "cell": "four atoms", "unstrained_a_by_Vegards_law_A": 5.65, "mean_strain_in_plane_percent": -3.86, "strain_along_growth_axis_percent": 2.84, "mean_tensile_stress_in_plane_GPa": -6.5, "mean_bond_lengths_A": {"Ge–Ge": 2.408}, "band_gap_eV": {"HSE06": 0.553, "HSE06 with spin–orbit coupling": 0.455}, "HSE06_valleys_above_conduction_edge_eV": {"Δ": [-0.0, -0.0, 0.68], "L": [0.13, 0.13, 0.13, 0.13], "X": [0.23, 0.23, 0.83], "Γ": [0.62]}, "r2SCAN_splitting_of_top_two_valence_bands_eV": 0.162, "structure_before_relaxing": {"cell_A": [[3.841, 0.0, 0.0], [0.0, 3.841, 0.0], [0.0, 0.0, 5.863]], "symbols": ["Ge", "Ge", "Ge", "Ge"], "positions_A": [[0.0, 0.0, 0.733], [1.92, 0.0, 2.199], [1.92, 1.92, 3.664], [0.0, 1.92, 5.13]]}, "structure_after_relaxing": {"cell_A": [[3.841, 0.0, 0.0], [0.0, 3.841, 0.0], [0.0, 0.0, 5.81]], "symbols": ["Ge", "Ge", "Ge", "Ge"], "positions_A": [[0.0, -0.0, 0.726], [1.92, 0.0, 2.179], [1.92, 1.92, 3.632], [-0.0, 1.92, 5.084]]}}, "superlattice_before_relaxing": {"cell_A": [[3.841, 0.0, 0.0], [0.0, 3.841, 0.0], [0.0, 0.0, 33.727]], "symbols": ["Si", "Si", "Si", "Si", "Si", "Si", "Si", "Si", "Si", "Si", "Si", "Si", "Ge", "Ge", "Ge", "Ge", "Ge", "Ge", "Ge", "Ge", "Ge", "Ge", "Ge", "Ge"], "positions_A": [[0.0, 0.0, 0.679], [1.92, 0.0, 2.037], [1.92, 1.92, 3.395], [0.0, 1.92, 4.753], [0.0, 0.0, 6.111], [1.92, 0.0, 7.469], [1.92, 1.92, 8.827], [0.0, 1.92, 10.185], [0.0, 0.0, 11.543], [1.92, 0.0, 12.901], [1.92, 1.92, 14.259], [0.0, 1.92, 15.617], [0.0, 0.0, 17.022], [1.92, 0.0, 18.475], [1.92, 1.92, 19.928], [0.0, 1.92, 21.38], [0.0, 0.0, 22.833], [1.92, 0.0, 24.285], [1.92, 1.92, 25.738], [0.0, 1.92, 27.191], [0.0, 0.0, 28.643], [1.92, 0.0, 30.096], [1.92, 1.92, 31.548], [0.0, 1.92, 33.001]]}, "superlattice_after_relaxing": {"cell_A": [[3.841, 0.0, 0.0], [0.0, 3.841, 0.0], [0.0, 0.0, 33.727]], "symbols": ["Si", "Si", "Si", "Si", "Si", "Si", "Si", "Si", "Si", "Si", "Si", "Si", "Ge", "Ge", "Ge", "Ge", "Ge", "Ge", "Ge", "Ge", "Ge", "Ge", "Ge", "Ge"], "positions_A": [[-0.0, -0.0, 0.692], [1.92, -0.0, 2.042], [1.92, 1.92, 3.399], [-0.0, 1.92, 4.756], [-0.0, -0.0, 6.113], [1.92, -0.0, 7.47], [1.92, 1.92, 8.826], [0.0, 1.92, 10.183], [0.0, 0.0, 11.54], [1.921, 0.0, 12.897], [1.921, 1.921, 14.254], [0.0, 1.921, 15.604], [0.0, 0.0, 17.004], [1.92, 0.0, 18.464], [1.92, 1.92, 19.918], [-0.0, 1.92, 21.373], [0.0, 0.0, 22.829], [1.92, 0.0, 24.284], [1.92, 1.92, 25.739], [0.0, 1.92, 27.195], [-0.0, 0.0, 28.65], [1.92, -0.0, 30.105], [1.92, 1.92, 31.559], [-0.0, 1.92, 33.02]]}, "run_times": ["r²SCAN+rVV10 relaxation of a strained layer in VASP, 2 runs (4 atoms): 43 to 154 s each on 16 vCPUs (AMD EPYC, Intel Xeon).", "r²SCAN and HSE06 levels of a strained layer in VASP, 2 runs (4 atoms): 32 to 197 s each on 16 vCPUs (AMD EPYC, Intel Xeon).", "r²SCAN levels of a strained layer, without and with spin–orbit coupling, in VASP, 2 runs (4 atoms): 29 to 65 s each on 16 vCPUs (Intel Xeon).", "r²SCAN relaxation of the superlattice in VASP (24 atoms): 259 s on 16 vCPUs (Intel Xeon)."]}